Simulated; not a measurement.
{"formula": "ScZrIn2", "space_group": "Pmmm", "property": "electric field gradients and quadrupole couplings", "method": {"name": "r²SCAN", "program": "dft", "known_error": "In our tests on 74 crystals, none a known magnet or with a U, 83 quadrupole couplings lay typically 10% from the measured ones, but small ones can be far off, and in four salts with nearly degenerate d orbitals Fe's Mössbauer splittings were mostly 1.6 to 3 times too large."}, "notes": ["The gradients are for atoms at rest. Vzz is the tensor's principal value of largest size. A coupling is the size of eQVzz/h, for the isotope's tabulated quadrupole moment Q (Stone, IAEA, INDC(NDS)-0833, 2021).", "Spin–orbit coupling is left out, which can move the gradients at and beside In. In our tests it moved some heavy elements' by next to nothing, and Bi's in Bi₂Se₃ by over half.", "The gradients are those of the magnetic state, whose order, uneven filling of the orbitals or slight distortion can give a site a gradient or an asymmetry that the structure's symmetry forbids. Where it makes a site's atoms differ, the largest is given. An NQR line leaves out the hyperfine field of that order, which would split it.", "The remaining notes are on the crystal's structure and ground state.", "r²SCAN can give a metal moments that are too large, or that the real one lacks, and can choose the wrong order."], "caution": "Some of these results are doubtful; see the notes after them.", "structure": {"cell": {"a": 3.157, "b": 4.402, "c": 6.359}, "sites": [["Sc", "1a", 0, 0, 0], ["Zr", "1c", 0, 0, 0.5], ["In", "2t", 0.5, 0.5, 0.2491]], "relaxed_in": "r²SCAN", "starting_structure": "a calculated one from the Alexandria database"}, "values": {"sites": {"Sc": {"Vzz_1e21_V_per_m2": -1.65, "asymmetry": 0.59, "isotope": "45Sc", "quadrupole_coupling_size_MHz": 8.79, "highest_NQR_line_MHz": 1.81}, "Zr": {"Vzz_1e21_V_per_m2": -5.1, "asymmetry": 0.7, "isotope": "91Zr", "quadrupole_coupling_size_MHz": 21.7, "highest_NQR_line_MHz": 6.03}, "In": {"Vzz_1e21_V_per_m2": -14.2, "asymmetry": 0.03, "Vzz_axis": "along b", "isotope": "115In", "quadrupole_coupling_size_MHz": 266, "highest_NQR_line_MHz": 44.3}}}, "ground_state": {"method": "r²SCAN", "program": "dft", "energy_above_hull_meV_per_atom": 11, "magnetic_order": "antiferromagnetic", "kind_of_order_is_decided_in_this_method": false}, "notes_on_the_results": {"notes": ["By Löwdin's projections, In's p orbital along the axis of Vzz holds 1.00 electrons, and the two across it 0.74 each on average. These counts move charge from anions to cations, so they compare only between sites with like neighbours, and to about 0.03 electron. In our tests such counts followed large changes of a gradient, but not always those of about 10%.", "At Sc and Zr, a coarser mesh of k-points may change the gradient by up to a quarter, or by 0.04 × 10²¹ V/m² where it is small.", "The remaining notes are on the crystal's structure and ground state.", "Another structure of this formula, one from Alexandria in space group P4/mmm, lies 9 meV per atom below the crystal.", "The magnetic order is undecided, since the lowest states are too close to rank with confidence."]}, "run_times": {"this_property": ["r²SCAN single point with electric field gradients, 2 runs (16 atoms, spin-polarised): 46 s (264 k-points) and 85 s (576 k-points) on 16 vCPUs (AMD EPYC).", "r²SCAN single point (16 atoms, 624 k-points, spin-polarised): 1.7 min on 16 vCPUs (AMD EPYC).", "Together these used 62 vCPU-minutes."]}}